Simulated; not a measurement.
{"formula": "Y2NiCoO6", "space_group": "P2_1/c", "property": "dielectric response", "method": {"name": "r²SCAN+U (U = 2.4 eV on Ni and 2.3 eV on Co) finite displacements for the vibrations and the Born charges, by forces and Berry phases, and HSE06 perturbation theory for the electronic permittivity, at 0 K, in its magnetic order", "program": "dft", "known_error": "In our tests of this method on magnetic insulators in which HSE06 gave a value, most of them with a U, the electronic permittivity was typically 5% from the measured one (12 crystals, whose mean errors reached 10%), and the static one typically 7% (15, many measured at room temperature, whose mean errors reached 21%)."}, "notes": ["Perturbation theory here doesn't take r²SCAN with spin, so the electronic permittivity is HSE06's, on the same structure.", "The indices and the reflectance, at normal incidence, hold well below the gap and above the vibrations, and the polarisability is by Clausius and Mossotti's relation. A single permittivity is a mean over directions, and the single index and the reflectance follow from the mean electronic permittivity. The principal indices are listed lowest first, and the birefringence is their spread.", "Tensors have x along a and y in the plane of a and b, and a Born tensor is that of the atom at its site's listed position, with a row for each direction of the field. An element's sites are numbered in the structure's order.", "The listed frequencies are harmonic, at Γ and transverse, with each degenerate set given once. Stability away from Γ wasn't calculated.", "The remaining notes are on the crystal's structure and ground state.", "In our tests on oxides, the gap in r²SCAN with a U missed measured ones by 0.5 eV on average, and was about as often too wide as too narrow.", "r²SCAN+U can choose the wrong magnetic order, or give one to a crystal that really has none."], "caution": "Some of these results are doubtful; see the notes after them.", "values": {"static_permittivity": 16.9, "electronic_permittivity": 6.89, "ionic_permittivity": 10.0, "refractive_index": 2.62, "principal_refractive_indices": [2.586, 2.61, 2.676], "birefringence": 0.09, "reflectance_below_the_gap": 0.201, "electronic_polarisability_Å3_per_formula_unit": 16.9, "static_permittivity_tensor": [[17.4, 0, -0.2], [0, 16.3, 0], [-0.2, 0, 17.0]], "electronic_permittivity_tensor": [[6.78, 0, 0.05], [0, 7.16, 0], [0.05, 0, 6.72]], "born_charges_e": [{"site": "Y", "mean": 3.92, "tensor": [[4.02, 0.21, 0.33], [0.36, 4.0, 0.13], [-0.2, 0.56, 3.75]]}, {"site": "Ni", "mean": 2.36, "tensor": [[2.23, 0.1, -0.05], [-0.06, 2.53, -0.04], [0.06, 0.09, 2.31]]}, {"site": "Co", "mean": 2.96, "tensor": [[2.76, 0.49, 0.67], [-0.46, 3.08, -0.27], [-0.77, -0.45, 3.05]]}, {"site": "O1", "mean": -2.17, "tensor": [[-2.62, 0.32, -0.26], [0.75, -2.1, 0.38], [-0.09, -0.07, -1.8]]}, {"site": "O2", "mean": -2.23, "tensor": [[-1.9, -0.79, -0.63], [-0.29, -3.03, -0.75], [-0.21, -0.2, -1.76]]}, {"site": "O3", "mean": -2.18, "tensor": [[-2.0, 0.26, 0.25], [0.37, -1.67, 0.24], [0.86, 0.4, -2.87]]}], "infrared_active_frequencies_cm-1": [114, 151, 166, 185, 187, 200, 201, 215, 234, 275, 281, 282, 296, 301, 306, 319, 342, 365, 386, 425, 426, 447, 474, 489, 493, 523, 523, 528, 546, 562, 568, 593, 605], "permittivity_that_each_adds": [0.01, 0.07, 0.03, 0.03, 0.0, 1.92, 1.51, 0.09, 0.43, 0.13, 0.83, 0.07, 0.3, 0.74, 0.45, 0.03, 0.03, 0.0, 0.0, 0.16, 0.71, 0.13, 0.32, 0.19, 0.72, 0.05, 0.17, 0.01, 0.24, 0.0, 0.22, 0.4, 0.02], "other_optical_frequencies_cm-1": [138, 146, 178, 182, 187, 214, 272, 282, 303, 313, 336, 350, 407, 409, 416, 422, 469, 479, 503, 504, 528, 542, 549, 570], "highest_polar_longitudinal_frequency_cm-1": 672}, "structure": {"cell": {"a": 5.192, "b": 5.53, "c": 9.048, "beta": 124.8}, "sites": [["Y", "4e", 0.23, 0.0719, 0.7493], ["Ni", "2a", 0, 0, 0], ["Co", "2d", 0.5, 0, 0.5], ["O", "4e", 0.1529, 0.1886, 0.4501], ["O", "4e", 0.2617, 0.7064, 0.4465], ["O", "4e", 0.3597, 0.0315, 0.2582]], "relaxed_in": "r²SCAN+U (U = 2.4 eV on Ni and 2.3 eV on Co)", "starting_structure": "a calculated one from the Alexandria database"}, "ground_state": {"method": "r²SCAN+U", "program": "dft", "energy_above_hull_meV_per_atom": 0, "magnetic_order": "ferromagnetic"}, "notes_on_the_results": {"notes": ["Of the 10.0 that the ions add to the mean permittivity, 1.92 comes from the vibration at 200 cm⁻¹ (kinetic energy 52% Y, 22% O, 15% Ni and 12% Co), 1.51 from that at 201 cm⁻¹ (49% Y, 25% Ni and 17% O) and 0.83 from that at 281 cm⁻¹ (55% Ni, 23% O and 19% Co). The polar vibrations' mean frequency, weighted by what each adds and taken over inverse squares, is 265 cm⁻¹.", "The lowest optical vibration's kinetic energy is 72% Y and 15% O, and the highest one's 77% O and 23% Co.", "Where the gap without exact exchange is narrow or closed, as it is here, HSE06's electronic permittivity can be far off.", "The structure's symmetry forbids piezoelectricity.", "For comparison, the crystal was relaxed again and calculated wholly in PBEsol, with a U of 3.32 eV on Co and 6.2 eV on Ni. Its volume there is 1.1% smaller. Its gap on the k-mesh is then 1.14 eV. That gives a mean electronic permittivity of 7.87 and a static one of 18.1, with the lowest vibration at 111 cm⁻¹. That relaxation, and any run in PBEsol with phonons or Berry phases, count in this record's times, but not in its values.", "The remaining notes are on the crystal's structure and ground state.", "Learned potentials relaxed some other structures of this formula and put them higher, and DFT didn't calculate them, so one may still be lower."]}, "run_times": {"this_property": ["r²SCAN+U finite-difference Γ-point phonons with their ground state (20 atoms, 96 k-points, spin-polarised): 17 min on 16 vCPUs (AMD EPYC).", "r²SCAN+U single point with Berry-phase polarisation, 31 runs (20 atoms, 245 k-points, spin-polarised): 16 s to 2.9 min each on 16 vCPUs, summing to 51 min.", "HSE06 single point (20 atoms, 36 k-points, spin-polarised): 3.5 min on 16 vCPUs (AMD EPYC).", "HSE06 DFPT permittivity and Born charges with their ground state (20 atoms, 36 k-points, further k-points of its own for the field's response, spin-polarised): 27 min on 32 vCPUs (Intel Xeon).", "PBEsol+U single point, 4 runs (20 atoms, spin-polarised): from 15 s (24 k-points, light settings) to 33 s (48 k-points) on 4 vCPUs (Intel Xeon), summing to 99 s.", "PBEsol+U single point (20 atoms, 200 k-points, spin-polarised): 10 s on 16 vCPUs (AMD EPYC).", "PBEsol+U search for the lowest filling of the orbitals, 2 runs (20 atoms, 12 k-points, spin-polarised, light settings): 20 to 76 s each on 4 vCPUs.", "PBEsol+U relaxation (20 atoms, 48 k-points, spin-polarised, 6 steps): 9 s on 16 vCPUs (AMD EPYC).", "PBEsol+U single point with band energies, 3 runs (20 atoms, 200 k-points, spin-polarised): from 9 s (bands at 9 k-points) to 33 s (bands at 39 k-points) on 16 vCPUs, summing to 60 s.", "PBEsol+U DFPT Γ-point phonons, permittivity and Born charges with their ground state (20 atoms, 96 k-points, further k-points of its own for the field's response, spin-polarised): 4.3 min on 16 vCPUs (AMD EPYC).", "Together these used 35 vCPU-hours."]}}